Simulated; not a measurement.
{"film": "amorphous HfSiO₄", "guest": "La", "method": "Plane-wave PAW DFT in our DFT code, at Γ, in fixed periodic cells with one added atom of the guest. Many starts were proposed by a learned potential, and r²SCAN found every structure here, with a cutoff of 330 eV, coarse grids and a held total spin. Energies are single points at those structures, with a free spin and the program's search for lower electronic states, in r²SCAN, r²SCAN+rVV10 and PBEsol at 570 eV, and in HSE06 and DD-PBE0 at 510 eV. (The cutoffs are smooth, and the program's warnings quote their upper ends, 10% higher.) Another method may prefer another site, spin or path than r²SCAN's. DD-PBE0 is PBE0 with 1/ε∞ of exact exchange, here 0.33. A full shell with a wide gap was tested for a magnetic state only in r²SCAN. There is no spin–orbit coupling, and no thermal or zero-point term. A cell's highest filled and lowest empty Kohn–Sham levels are given where they lie at the guest, shifted for its images, which can put them outside the gap.", "cells": "The film is modelled by 6 periodic cells, with no surface, which were chosen from 8 for a low energy, a wide gap and few dangling bonds. First the learned potential PET-MAD-S 1.6 quenched them from the melt at a median rate of about 70 K/ps, with springs to keep hot anions from pairing. r²SCAN, in an earlier build of our DFT code, then aged each by keeping whichever of over 100 local disturbances lowered it, and r²SCAN+rVV10 relaxed it to zero stress. This record uses 3 of them.", "check_against_measurements": "We found no measured energy of solution or charge level to check these against. Ten ions' bonds in silica, two silicate glasses and As₂Se₃ were a mean of 3.7% from those in X-ray absorption, and mostly too long, which missed our mark of 3%. The measured ions have compensating charges nearby, which these lack, and six are in a glass of another composition.", "known_errors": "Cells scatter by a median 0.14 eV, and in 10 trials another seed's first search moved the stablest energy by a mean of 0.15 eV (each about 6% of a typical one), and at worst by 0.65 eV. In cells four times as large, 9 energies at charge +1 moved by a mean of 0.02 eV (about 1%), 16 at +2 by 0.10 eV (2%), and 10 at higher charges by 0.25 eV (5%), and at worst by 0.53 eV. About a tenth of charged sites have a potential that is centred away from the guest, and can be further off. VASP's r²SCAN, at the same structures, differed from 21 energies of solution by a mean of 0.04 eV (1.5%). A search twice as hard found a site over 0.1 eV lower for 16 of 81 charges, and ended that much higher for 3. Real films have rarer and deeper sites, and other defects, than a few small cells do, and their density may differ.", "film_alone": {"atoms_in_a_cell": {"Hf": 18, "O": 72, "Si": 18}, "density_g_per_cm3": 5.52, "r²SCAN_permittivity_at_Γ_as_a_median_of_three_cells": {"static": 8.7, "optical": 3.03}, "gap_at_Γ_eV": {"r²SCAN": 4.81, "r²SCAN+rVV10": 4.77, "PBEsol": 4.25, "HSE06": 5.96, "DD-PBE0": 7.52}}, "definitions": "An energy of solution is that of moving one atom from its own crystal (fcc La, relaxed in each semilocal method on a dense mesh), or from the vacuum, to the lowest site found in a cell. Any electrons go to or from the middle of that method's gap. A real contact sets another Fermi level, and each eV higher adds the charge × 1 eV, so a negative energy needn't mean that the metal dissolves. A charge is the whole cell's, and needn't be the guest's oxidation state. Its images are corrected by Kumagai and Oba's scheme. Charges from 0 to +3 were tried. A learned potential relaxed over 100 starts in a cell, in its voids and its bonds, and at each charge r²SCAN relaxed the lowest few and some others. In cell 1 r²SCAN also started from low sites found there for Sn, In and Zr. In cell 2 r²SCAN also started from low sites found there for Y, Zr and In. In cell 3 r²SCAN also started from low sites found there for In, Sn and Zr. The guest replaces no atom, so a slow reaction with the film could end lower. A charge has values only if r²SCAN leaves no loose electron, hole or spin in the film in at least half of the cells, though the film's own bonds may take up or give a pair of electrons. A level under 0 or over the gap lies in a band. Two of the film's atoms count as bonded up to 0.33 Å over their covalent radii's sum, unless both are Si, Ge, B or P and they share two or more N, O or C neighbours. A bond is listed as broken or made only if their distance also changes by over 0.5 Å, and a metal's contacts with metals, Si or Ge aren't listed.", "stablest_charge_at_mid-gap": {"r²SCAN": "+3", "r²SCAN+rVV10": "+3", "PBEsol": "+3", "HSE06": "+3", "DD-PBE0": "+3"}, "its_mean_energy_of_solution_eV": {"from_its_crystal": {"r²SCAN": -5.25, "r²SCAN+rVV10": -5.52, "PBEsol": -4.76}, "from_the_free_atom": {"r²SCAN": -9.18, "r²SCAN+rVV10": -9.74, "PBEsol": -9.51, "HSE06": -9.58, "DD-PBE0": -10.04}}, "references'_moments_μB": {"the_free_atom": {"r²SCAN": 3.0, "r²SCAN+rVV10": 3.0, "PBEsol": 1.0, "HSE06": 1.0, "DD-PBE0": 1.0}}, "mean_charge_levels_over_the_valence_edge_eV": {"r²SCAN": {"+3/+1": 3.42}, "r²SCAN+rVV10": {"+3/+1": 3.41}, "PBEsol": {"+3/+1": 3.04}, "HSE06": {"+3/+1": 4.24}, "DD-PBE0": {"+3/+1": 5.17}}, "methods_agree_on": {"the_stablest_charge": true, "the_sign_from_its_crystal": true, "the_sign_from_the_free_atom": true}, "by_charge": {"+1": {"mean_from_its_crystal_eV": {"r²SCAN": -3.21, "r²SCAN+rVV10": -3.48, "PBEsol": -2.93}, "mean_from_the_free_atom_eV": {"r²SCAN": -7.14, "r²SCAN+rVV10": -7.7, "PBEsol": -7.68, "HSE06": -7.06, "DD-PBE0": -7.22}, "r²SCAN_lowest_sites": {"cell 1": {"from_its_crystal_eV": -3.45, "charge_correction_in_that_eV": 0.43, "film's_bonds_changed": {"broken": {"Hf–O": 4, "Si–O": 2}, "made": {"Hf–O": 3, "Si–O": 1}}, "neighbours_Å": "O 2.45, O 2.50, O 2.51, O 2.53, O 2.58, O 2.63, O 3.17", "guest's_Bader_charge_e": 2.31, "cell's_moment_μB": 0, "lowest_empty_level": {"over_the_film's_valence_edge_eV": 3.49, "share_on_the_guest": 0.96}, "atoms_within_3.6_Å_of_the_guest_xyz": "O -0.04 -1.41 2.00; O -0.13 1.82 1.71; O 0.36 1.11 -2.22; O -0.79 -2.40 -0.16; O -2.12 0.40 1.41; O -2.30 0.24 -1.25; Si -3.06 0.77 0.10; O 1.69 -1.05 -2.48; Si 0.75 -0.03 -3.33; Si 1.15 2.82 1.53; Si -0.98 -2.97 1.46; O 0.95 3.42 0.07; O 2.42 1.83 1.87"}, "cell 2": {"from_its_crystal_eV": -2.88, "charge_correction_in_that_eV": 0.31, "film's_bonds_changed": {"broken": {"Hf–O": 4}, "made": {"Hf–O": 2}}, "neighbours_Å": "O 2.44, O 2.46, O 2.46, O 2.61, O 2.79, O 2.79, O 2.86", "guest's_Bader_charge_e": 1.99, "cell's_moment_μB": 0, "atoms_within_3.6_Å_of_the_guest_xyz": "O -0.32 -2.04 1.31; O -1.79 0.99 -1.37; O 1.21 -1.91 -0.99; O -1.43 1.02 1.93; O 1.03 2.43 -0.90; O 2.46 1.16 0.63; O 1.50 -0.36 2.41; Si 2.14 1.07 2.23; Hf -0.31 -3.28 -0.25; Hf -2.56 -1.08 -2.05; Si 2.62 2.23 -0.60; O 0.93 2.14 2.67; Si -0.71 2.41 2.51"}, "cell 3": {"from_its_crystal_eV": -3.3, "charge_correction_in_that_eV": 0.32, "film's_bonds_changed": {"broken": {"Hf–O": 3}, "made": {"Hf–O": 1}}, "neighbours_Å": "O 2.33, O 2.35, O 2.46, O 2.52, O 2.69, O 2.72, O 2.72, O 2.83", "guest's_Bader_charge_e": 2.25, "cell's_moment_μB": 0, "atoms_within_3.6_Å_of_the_guest_xyz": "O -0.81 2.18 0.15; O 1.63 1.63 -0.49; O -1.49 -1.69 -0.98; O -0.83 -0.02 2.38; O -0.21 1.14 -2.42; O 0.43 -2.33 1.33; O -2.68 0.43 -0.17; O 1.00 -1.46 -2.21; Si -2.97 -1.01 -0.80; Hf 0.25 2.94 -1.39; O 3.27 0.02 0.64; Si 3.11 1.57 0.11; O 2.64 -2.40 0.00"}}}, "+3": {"mean_from_its_crystal_eV": {"r²SCAN": -5.25, "r²SCAN+rVV10": -5.52, "PBEsol": -4.76}, "mean_from_the_free_atom_eV": {"r²SCAN": -9.18, "r²SCAN+rVV10": -9.74, "PBEsol": -9.51, "HSE06": -9.58, "DD-PBE0": -10.04}, "r²SCAN_lowest_sites": {"cell 1": {"from_its_crystal_eV": -5.09, "charge_correction_in_that_eV": 2.06, "film's_bonds_changed": {"broken": {"Hf–O": 2}, "made": {"Hf–O": 3}}, "neighbours_Å": "O 2.35, O 2.41, O 2.54, O 2.56, O 2.57, O 2.59, O 2.67, O 3.10", "guest's_Bader_charge_e": 2.3, "cell's_moment_μB": 0, "lowest_empty_level": {"over_the_film's_valence_edge_eV": 3.53, "share_on_the_guest": 0.68}, "atoms_within_3.6_Å_of_the_guest_xyz": "O 2.09 -0.97 -0.47; O 0.69 1.00 2.08; O 0.40 -2.18 1.25; O 0.19 -0.11 -2.55; O -2.38 -0.93 0.25; O 0.99 2.24 -0.85; O -1.99 0.69 -1.64; O -1.83 1.84 1.70; Si -1.09 0.86 -2.99; Si -0.41 2.29 2.34; Si -3.20 -0.17 -0.98; Si 1.93 0.37 2.99; Si 3.38 -0.22 -1.21"}, "cell 2": {"from_its_crystal_eV": -5.66, "charge_correction_in_that_eV": 1.59, "film's_bonds_changed": {"broken": {"Hf–O": 6}, "made": {"Hf–O": 3}}, "neighbours_Å": "O 2.34, O 2.43, O 2.47, O 2.48, O 2.65, O 2.67, O 2.78, O 2.81", "guest's_Bader_charge_e": 2.27, "cell's_moment_μB": 0, "atoms_within_3.6_Å_of_the_guest_xyz": "O -1.56 -1.48 -0.93; O 1.07 -1.95 -0.98; O -1.88 1.18 -1.08; O -0.37 -2.03 1.39; O -1.58 1.08 1.83; O 2.22 1.33 0.67; O 1.42 -0.33 2.37; O 0.96 2.37 -1.16; Si 1.99 1.13 2.28; Hf -0.50 -3.23 -0.19; Si 2.51 2.31 -0.62; Hf -3.09 -0.47 -1.59"}, "cell 3": {"from_its_crystal_eV": -5.0, "charge_correction_in_that_eV": 1.84, "film's_bonds_changed": {"broken": {"Hf–O": 1, "Si–O": 1}, "made": {"Si–O": 1}}, "neighbours_Å": "O 2.37, O 2.39, O 2.47, O 2.54, O 2.60, O 2.84, O 2.88, O 3.06, O 3.25", "guest's_Bader_charge_e": 2.28, "cell's_moment_μB": 0, "lowest_empty_level": {"over_the_film's_valence_edge_eV": 3.63, "share_on_the_guest": 0.62}, "atoms_within_3.6_Å_of_the_guest_xyz": "O -1.81 -1.24 -0.92; O 1.16 2.09 0.04; O 0.63 -1.11 -2.11; O 0.08 -1.97 1.60; O -0.45 1.47 -2.09; O 2.17 -1.83 0.22; O -2.75 0.82 0.26; O -1.08 0.43 2.83; O 3.14 0.42 0.74; Si -3.23 -0.55 -0.49; Si 2.76 1.98 0.39; Si 1.48 -2.78 1.35; Hf -0.90 -2.40 -2.42; Hf 0.06 3.32 -1.25"}}}}, "charges_with_no_value": {"0": "In r²SCAN an electron lies in the film, away from the guest, in most or all of the cells.", "+2": "In r²SCAN an electron lies in the film, away from the guest, in most or all of the cells."}, "doubts": ["Some of these results are doubtful; see the notes after them."], "notes_on_the_results": {"doubts": ["At charge +1 in cell 3, in r²SCAN, r²SCAN+rVV10, PBEsol and HSE06, an electron lies in the film, away from the guest.", "At charge +3 in cell 3, the film ends 0.25 eV lower in r²SCAN once the guest is taken out again, and that gain isn't counted."]}, "run_times": ["the guest's starting places, by geometry alone, 3 runs: 5 s each on 4 vCPUs (AMD EPYC 9755).", "relaxations with a learned potential, and not DFT, 24 runs (109 atoms): 5 to 23 s each on one shared H100.", "relaxations at each charge, in r²SCAN at the searches' cutoff, in our DFT code, 3 runs (109 atoms): 76 to 135 s each on one H100.", "relaxations at each charge, in r²SCAN at the searches' cutoff, in our DFT code, 8 runs (109 atoms): 205 to 1,245 s each on 4 vCPUs (AMD EPYC 9755).", "single points in r²SCAN, then r²SCAN+rVV10, then PBEsol, with the search for lower states, in our DFT code, 9 runs (108 to 109 atoms): 161 to 531 s each on 8 vCPUs (AMD EPYC, AMD EPYC 9755).", "single points in HSE06, then DD-PBE0, with the search for lower states, in our DFT code, 3 runs (108 atoms): 18 to 23 s each on one H200.", "relaxations of the film with the guest taken out, in r²SCAN at the searches' cutoff, in our DFT code, 4 runs (108 atoms): 223 to 346 s each on 4 vCPUs (AMD EPYC 9755).", "single points in r²SCAN, with the search for lower states, in our DFT code, 3 runs (108 atoms): 117 to 124 s each on 8 vCPUs (AMD EPYC 9755).", "single points in HSE06, then DD-PBE0, with the search for lower states, in our DFT code, 6 runs (109 atoms): 17 to 47 s each on one H100.", "the free atom in r²SCAN, in our DFT code (1 atoms): 119 s on 8 vCPUs (AMD EPYC).", "the free atom in r²SCAN+rVV10, in our DFT code (1 atoms): 150 s on 8 vCPUs (AMD EPYC).", "the free atom in PBEsol, in our DFT code (1 atoms): 238 s on 8 vCPUs (AMD EPYC).", "the free atom in HSE06, in our DFT code (1 atoms): 66 s on 8 vCPUs (AMD EPYC).", "the free atom in DD-PBE0, in our DFT code (1 atoms): 262 s on 8 vCPUs (Intel Xeon 6975P-C).", "the guest's own crystal, relaxed in r²SCAN, in our DFT code (1 atoms): 37 s on 8 vCPUs (AMD EPYC).", "the guest's own crystal, relaxed in r²SCAN+rVV10, in our DFT code (1 atoms): 22 s on 8 vCPUs (AMD EPYC).", "the guest's own crystal, relaxed in PBEsol, in our DFT code (1 atoms): 11 s on 8 vCPUs (AMD EPYC)."]}